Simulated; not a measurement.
{"fragment": "Al(C2H5)3", "formula": "AlC6H15", "covered_by": "O*, 17 in the cell, or 15.8 a nm²", "face": "RuAl(100)", "about": "Part of a network of reactions for the thermal atomic layer deposition of RuAl on itself. The slab was cut from the crystal at rev-vdW-DF2's lattice (a = 2.993 Å), and is 8.8 Å thick, with its lowest 57% of atoms held and Al outermost. In rev-vdW-DF2 it had the lowest surface energy of 8 endings of 5 low-index faces that aren't polar, each in its smallest cell, at chemical potentials midway between those of the film's equilibria with its two neighbouring solids. In rev-vdW-DF2's tests of this slab with Cl, CO and an adatom, a finer k-mesh than the energies' moved an energy of adsorption by up to 0.02 eV (0.9%), a wider cell (where the site was the same) by 0.02 eV (0.9%), and more held layers by 0.02 eV (1.2%), where the percentages are of those energies' mean size.", "method": "Plane-wave PAW DFT in our DFT code. rev-vdW-DF2 made the structures and vibrations, from starts that learned potentials proposed, and r²SCAN+rVV10, optB88-vdW and RPBE are single points on those structures. optB88-vdW is close kin to rev-vdW-DF2, so their agreement shows little. RPBE has no dispersion, so it binds large fragments too weakly, to the slab and to each other. A star marks what is adsorbed. Energies are electronic, with no zero-point energy unless they say so. PET-MAD ran with D3 dispersion. The slab is Al48Ru36, with its lowest 48 atoms held, in a cell of 1.07 nm² by 32.5 Å, with a dipole correction. Its k-mesh is 2×2 shifted for structures and 3×3 for energies, which are extrapolated from a Gaussian smearing of 0.2 eV. Each energy had a search for lower electronic states. rev-vdW-DF2's also tested for a magnet, and the other methods have spin only where it found one. In a bond or a structure the slab's atoms are marked (s) and the layer's (l), and z is from the slab's highest atom under the layer alone. Atoms count as bonded within 1.22 times the sum of their covalent radii plus 0.1 Å, and hollows of different stacking aren't told apart. Wavenumbers are with the slab held still, so by the reduced mass the stretch of a bond to one of its atoms is too low, by up to about half where that atom is much the lighter. The layer is held still too, so the stretch of a heavy atom's bond to one of its light atoms can be several times too low. The layer's copies are spectators, and whatever the equation names is added to them. Every structure has that same count, which stay whole on the slab but are arranged anew, and its energy is taken against the layer alone, as its own search arranged it, which needn't be the lowest way. What is added can squeeze the spectators into the rest of a small cell, which can cost more than on a wide face at this coverage. Only a metal atom that is added, bare or in a complex, may bond to spectators, and not if one of its ligands is their like. Any other bond to one counts as another species, and so as another step. Whether such a layer would form, or last at a process's temperature, isn't tested here.", "the_layer_alone_in_rev-vdW-DF2": {"copies_by_their_bonds": {"O to 3 Al": 6, "O to 3 Al and 1 Ru": 4, "O to 2 Al": 3, "O to 2 Al and 2 Ru": 2, "O to 2 Al and 1 Ru": 2}, "copies_under_a_slab_atom": 3, "it_rebuilds_the_face": "It moves atoms of the slab by up to about 1.7 Å."}, "known_errors": ["Against 9 binding energies of H, O and small molecules on Ru, Rh and Ir, derived from measurements, the mean absolute error was 0.33 eV (29% of the mean size) in rev-vdW-DF2, 0.49 (43%) in r²SCAN+rVV10, 0.33 (29%) in optB88-vdW and 0.29 (25%) in RPBE. In rev-vdW-DF2, all of them were too strong. RPBE's error is mostly that of NH₃ and two alkanes, which it binds too weakly or not at all. In rev-vdW-DF2, 7 differences between them of over 0.2 eV (0.61 on average) were 25% off, and 100% had the right sign. So rev-vdW-DF2 missed our pass mark (0.2 eV and 25%, with differences under 50% off and 85% right in sign). Trends between faces are barely tested. No measured case had a halogen, a precursor or a large ligand, or was on Mo or a compound.", "In all 26 whole reactions that were checked against tabulated enthalpies (of metal halides, carbonyls and RuO₄), all four methods put the way from the gaseous precursor to the film too far uphill, by a mean 1.6 to 1.9 eV a molecule (47% to 57% of the mean size). Their spread doesn't show this error, and how it's shared among the steps is unknown.", "That check is of clean faces. Among spectators only two values were checked, water's binding among O on Ru and CO's barrier to burning among O on Rh (with 0.44 of a layer, against the measured 0.5), and the mean absolute error was 0.18 eV (20% of the mean size) in rev-vdW-DF2, 0.33 (37%) in r²SCAN+rVV10, 0.18 (21%) in optB88-vdW and 0.27 (30%) in RPBE. These are too few for a pass.", "A lower arrangement may exist. A fragment that is no step's reactant has seldom had such a start.", "Of 161 random states and tops on covered faces, a search twice as long from another seed found one lower by over 0.1 eV for 29 (18%), by 1.12 eV at most, and only a higher one for 25. It found one for 1 of the 2 that had none.", "In 14 random cases with no spin in the narrower cells, VASP's r²SCAN+rVV10 gave the saddles' heights over their two ends within 0.008 eV of this program's on average (1.0% of their mean size), and 0.04 eV at worst."], "search": "The learned potential PET-MAD relaxed 112 starts, and then 96 changes to the lowest. The starts brought the free molecule down onto the layer or into a hole in it, or took its poses from the clean face, so a lower form may lie behind a barrier. Some were set aside, as two spectators came within bonding distance (36 starts); one of the slab's atoms left its site (14 starts); it broke up (6 starts); it bonded to a spectator (3 starts). Another learned potential relaxed the lowest again. DFT relaxed 6 of the proposed structures.", "reaction": "Al(C2H5)3(g) → Al(C2H5)3*", "its_energy_eV": {"covered": {"rev-vdW-DF2": -1.96, "r²SCAN+rVV10": -2.29, "optB88-vdW": -2.25, "RPBE": -0.72, "range": "1.57 eV, 87% of their mean size (0.33 eV without RPBE)", "signs": "agree"}, "clean": {"rev-vdW-DF2": -1.69, "r²SCAN+rVV10": -1.89, "optB88-vdW": -1.69, "RPBE": -0.3}}, "rise_from_the_clean_face_eV": {"rev-vdW-DF2": -0.27, "r²SCAN+rVV10": -0.4, "optB88-vdW": -0.56, "RPBE": -0.42, "range": "0.29 eV, 70% of their mean size (0.29 eV without RPBE)", "signs": "agree"}, "entrance": "PET-MAD pressed the molecule through the layer onto the slab and lifted it off in several ways, and DFT relaxed only the highest point of the lowest one or two, with the height of its centre held and springs that keep its bonds from stretching far, which can raise it. A point whose layer then moved by over 0.8 Å is passed over, so the easiest way in may be lower. It lay 2.8 Å from the slab, and at -0.61 eV against the free molecule in rev-vdW-DF2. So no clear barrier over the gas was seen, but the potential may hide one further in. The layer moved by up to 0.3 Å in that relaxation, so a point further in may lie higher.", "in_rev-vdW-DF2": {"bonded": "Al to 1 Al; C to 1 Al; Al to a spectator's O", "bonded_on_the_clean_face": "Al to 4 Al and 1 Ru; C to 1 Al (×2)", "bonds_to_the_slab_Å": {"Al1–Al(s)": [2.73], "C16–Al(s)": [2.18]}, "own_bonds_Å": {"Al1–C2": 1.98, "C2–C5": 1.54, "Al1–C9": 1.98, "C9–C12": 1.54, "Al1–C16": 2.22, "C16–C19": 1.57}, "bader_charge_e": 0.07, "bader_charges_e": {"Al1": 2.33, "C2": -0.64, "C5": 0.04, "C9": -0.65, "C12": 0.04, "C16": -0.79, "C19": 0.01}, "work_function_eV": {"the_layer_alone": 5.2, "with_it": 5.0}, "wavenumbers_cm-1": "39 45 56 69 84 99 99 126 154 178 207 216 231 244 267 273 295 352 370 566 582 583 630 639 893 908 913 922 940 945 976 981 990 1176 1187 1203 1214 1220 1267 1341 1360 1368 1386 1398 1402 1429 1435 1443 1452 1457 1468 2878 2885 2887 2908 2914 2926 2929 2931 2938 2949 2959 2962 2975 2993 3033", "to_the_nearest_spectators_Å": ["Al1–O(l) 1.82", "H8–O(l) 2.63", "C16–O(l) 2.80"], "structure_Å": "Al1 0.00 0.00 2.75; C2 -1.76 0.45 3.54; H3 -1.74 1.55 3.72; H4 -1.89 0.00 4.53; C5 -2.96 0.12 2.64; H6 -3.93 0.37 3.10; H7 -3.00 -0.94 2.36; H8 -2.91 0.71 1.70; C9 1.72 0.47 3.60; H10 1.67 0.30 4.69; H11 1.81 1.57 3.50; C12 2.99 -0.18 3.03; H13 3.91 0.18 3.52; H14 2.98 -1.28 3.15; H15 3.11 0.02 1.95; C16 0.10 -2.15 2.20; H17 -0.60 -2.83 1.68; H18 1.10 -2.59 2.04; C19 -0.24 -2.43 3.71; H20 -0.02 -3.48 3.94; H21 -1.30 -2.25 3.92; H22 0.36 -1.82 4.41; Al(s) 0.10 -1.15 0.27; O(l) -0.03 0.54 1.00; O(l) -3.51 1.87 -0.59; O(l) 0.59 -2.88 -0.46"}, "doubts": ["Some of these results are doubtful; see the notes after them."], "notes_on_the_results": {"doubts": ["Al(C2H5)3*, with the layer, moves an atom of the slab by about 1.8 Å, so it doesn't simply lie on the face as that was cut.", "In rev-vdW-DF2 3 of 6 starts of Al(C2H5)3* didn't stay as they were. The lowest of those became Al(C2H5)2* + C2H5*, 1.27 eV below the given state, which may be short-lived.", "On PET-MAD 34 of 112 starts of Al(C2H5)3* broke up, so it may split where it reaches the slab, as most of those starts put it in a ready hole in the layer. Its state is only the lowest that stayed whole."]}, "run_times": ["a search for a fragment's layers with the learned potential PET-MAD (109 atoms): 3,048 s on 16 vCPUs (AMD EPYC).", "anneals by molecular dynamics, and relaxations with a learned potential, and not DFT (101 atoms): 77 s on one shared H100.", "relaxations with a learned potential, and not DFT, 2 runs (101 to 123 atoms): 2 to 4 s each on one shared H100.", "rev-vdW-DF2 relaxation of a slab in our DFT code, 11 runs (101 to 123 atoms): 63 to 1,634 s each on 16 vCPUs (AMD EPYC, Intel Xeon).", "rev-vdW-DF2 single point on a slab in our DFT code, with a search for lower electronic states, 7 runs (101 to 123 atoms): 41 to 1,347 s each on 16 vCPUs (AMD EPYC, Intel Xeon).", "a search for a fragment's poses with the learned potential PET-MAD (106 atoms): 1,202 s on 16 vCPUs (AMD EPYC).", "a search for a fragment's poses among spectators with the learned potential PET-MAD (123 atoms): 2,556 s on 16 vCPUs (AMD EPYC).", "r²SCAN+rVV10 single point on a slab in our DFT code, with a search for lower electronic states, 4 runs (101 to 123 atoms): 286 to 486 s each on 16 vCPUs (AMD EPYC, Intel Xeon).", "optB88-vdW single point on a slab in our DFT code, with a search for lower electronic states, 4 runs (101 to 123 atoms): 55 to 146 s each on 16 vCPUs (AMD EPYC, Intel Xeon).", "RPBE single point on a slab in our DFT code, with a search for lower electronic states, 4 runs (101 to 123 atoms): 58 to 106 s each on 16 vCPUs (AMD EPYC, Intel Xeon).", "rev-vdW-DF2 force constants of an adsorbate by finite differences in our DFT code, 4 runs (123 atoms): 1,211 to 1,891 s each on 16 vCPUs (Intel Xeon).", "rev-vdW-DF2 relaxation with a molecule's height held in our DFT code, with the learned potential PET-MAD choosing the steps (123 atoms): 279 s on 16 vCPUs (Intel Xeon)."]}